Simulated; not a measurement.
{"material": "amorphous Ta₇₃Ti₂₂Bi₅ oxide", "family": "optical oxide films and glasses", "design": {"base": "Ta", "second": "Bi", "second_percent": 5, "third": "Ti", "third_percent": 22, "fourth": null, "fourth_percent": 0}, "nominal_atomic_percent": {"Bi": 1.5, "O": 70.06, "Ta": 21.86, "Ti": 6.59}, "method": "The learned potential PET-MAD-S 1.6 cooled 6 melts of about 98 atoms (starting temperature 4100 to 4400 K) at 91 to 97 K/ps, with its pressure corrected to DFT's, to 45% of their starting temperature, and then to 300 K in a few ps. r²SCAN+rVV10 then relaxed each glass's atoms and volume at 0 K. Springs kept the hot anions from pairing. So fast a quench leaves more disorder than a real glass has, and the composition may really crystallise or unmix. VASP then calculated the cells in r²SCAN+rVV10 at one k-point, without spin. A cell counts as relaxed if no force is over 0.15 eV/Å. A learned potential proposes how the ions follow a strain or a field, and directions in which it slides are pinned. That can leave one cell's modulus a fifth too high. The moduli are Voigt's averages, an upper bound. Neighbours are counted within 1.32 times the cation's usual distance to its three nearest anions, and their means are over the cations. The mean bond length averages each kind of bond's median. The formation energy is from the elements' crystals and molecules, whose runs had their own cutoff and k-meshes, with no correction. The electrons' responses are plain r²SCAN's. The spectrum is of independent electrons on a finer mesh, with the empty bands raised by HSE06's shift. Tauc's line is fitted where α is 30,000 to 200,000 per cm, and no gap is given where it ends well below the cells' lowest transitions. The index is at 633 nm, from ε∞ in a finite field, with that spectrum's dispersion.", "check_against_measurements": {"summary": "Against measurements on dense films and bulk glasses of oxides and oxynitrides, this method's mean error, and its root-mean-square error in a change, were: density 1% low and 5% (45 cases); Young's modulus 18% low and 21% (29 cases); index 1% high and 3% (34 cases); dielectric constant κ 3% low and 37% (76 cases); Tauc gap 13% low and 23% (31 cases, and 1 with no value). Over amorphous materials of all sorts, they were 1% high and 2% for 50 bond lengths, and 1% high and 13% for 53 coordination numbers. No formation energy or thermal conductivity was compared.", "properties": {"density": {"bar": "met", "least_change_taken_as_resolved": "12%"}, "Young's modulus": {"bar": "missed, with an error in a change of 21% (23% among films), against a bar of 11% and 64% for predicting no change", "least_change_taken_as_resolved": "26%"}, "refractive index": {"bar": "missed, with an error in a change of 4.1% among films, against a bar of 3.5% and 19% for predicting no change", "least_change_taken_as_resolved": "7%"}, "dielectric constant κ": {"bar": "missed, with an error in a change of 37% (45% among films), against a bar of 15% and 90% for predicting no change", "least_change_taken_as_resolved": "57%"}, "Tauc gap": {"bar": "missed, with an error in a change of 23%, against a bar of 9% and 39% for predicting no change", "least_change_taken_as_resolved": "26%"}, "mean bond length": {"bar": "missed, with an error in a change of 2.7% among films, against a bar of 2% and 22% for predicting no change", "least_change_taken_as_resolved": "4%"}, "mean coordination number": {"bar": "missed, with an error in a change of 13% (15% among films), against a bar of 10% and 69% for predicting no change", "least_change_taken_as_resolved": "17%"}}}, "density_g_per_cm3": {"mean": 6.995, "standard_error": 0.148, "cells": 6}, "youngs_modulus_gpa": {"mean": 93.276, "standard_error": 4.162, "cells": 5}, "refractive_index": {"mean": 2.178, "standard_error": 0.026, "cells": 4}, "static_dielectric_constant": {"mean": 20.944, "standard_error": 1.466, "cells": 4}, "tauc_gap_ev": {"mean": 4.338, "standard_error": 0.053, "cells": 4}, "mean_coordination": {"mean": 5.701, "standard_error": 0.065, "cells": 6}, "mean_bond_length_angstrom": {"mean": 1.979, "standard_error": 0.007, "cells": 6}, "formation_energy_ev_per_atom": {"mean": -3.015, "standard_error": 0.01, "cells": 6}, "reuss_lower_bound_on_youngs_modulus_gpa": 80.176, "neighbours": {"Bi": {"O": {"number": 6.111, "median_distance_angstrom": 2.372}}, "O": {"Bi": {"number": 0.133, "median_distance_angstrom": 2.372}, "Ta": {"number": 1.804, "median_distance_angstrom": 1.969}, "Ti": {"number": 0.5, "median_distance_angstrom": 1.911}}, "Ta": {"O": {"number": 5.791, "median_distance_angstrom": 1.969}}, "Ti": {"O": {"number": 5.308, "median_distance_angstrom": 1.911}}}, "spectrum": {"note": "Near and below the gap it includes the defect states that so fast a quench leaves.", "photon_energy_ev": [3.3, 3.8, 4.3, 4.8, 5.3, 5.8, 6.3, 6.8, 7.3], "epsilon_2": [0.0, 0.0, 0.027, 0.62, 2.453, 4.174, 5.375, 5.752, 5.721]}, "notes_on_the_results": {"remarks": ["Cell 6 gave no elastic constants. They came out unstable, which this method's noise can cause.", "HSE06's highest filled and lowest empty levels at Γ, which may be a defect's, lie 4.19, 4.30, 4.24, 4.39 eV apart in the cells. It puts the six levels on each side of the gap 1.14 eV further apart, on average, than r²SCAN does.", "Tauc's line is fitted to the cells' mean r²SCAN spectrum of independent electrons, raised by that much, where α is 30,000 to 200,000 cm⁻¹. α first reaches 10,000 cm⁻¹ at 4.50 eV and 100,000 cm⁻¹ at 5.00 eV.", "The cells' own indices are 2.217, 2.163, 2.222, 2.108, and those cells' mean density is 6.992 g/cm³."]}, "run_times": ["melt and quench on the learned potential PET-MAD-S 1.6 (with VASP's single points, to correct its pressure), 6 runs (97 to 100 atoms): 6,281 to 10,776 s each on 4 vCPUs (AMD EPYC).", "r²SCAN+rVV10 relaxation in VASP, 6 runs (97 to 100 atoms): 773 to 5,877 s each on 16 vCPUs (AMD EPYC, Intel Xeon).", "r²SCAN response to a field in VASP, 4 runs (97 to 100 atoms): 1,307 to 2,463 s each on 16 vCPUs (AMD EPYC, Intel Xeon).", "r²SCAN+rVV10 force constants in VASP, 4 runs (97 to 100 atoms): 537 to 1,072 s each on 16 vCPUs (AMD EPYC, Intel Xeon).", "r²SCAN+rVV10 elastic constants in VASP, 5 runs (97 to 100 atoms): 854 to 1,684 s each on 16 vCPUs (AMD EPYC, Intel Xeon).", "HSE06 levels in VASP, 4 runs (97 to 100 atoms): 247 to 451 s each on 16 vCPUs (AMD EPYC).", "r²SCAN optical spectrum in VASP, 4 runs (97 to 100 atoms): 564 to 952 s each on 16 vCPUs (AMD EPYC, Intel Xeon).", "r²SCAN+rVV10 elastic constants in VASP, with no result: 1,179 s on 16 vCPUs (AMD EPYC)."]}